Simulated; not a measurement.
{"material": "amorphous Si₂₂Sb₁₂Se₃₉Te₂₇", "nominal_atomic_percent": {"Sb": 12.0, "Se": 39.0, "Si": 22.0, "Te": 27.0}, "how_its_cells_were_made": "A learned potential (a NEP) cooled 6 melts of about 100 atoms (starting temperature 1200 K) at 0.7 K/ps, under 0.3 GPa, and another, PET-MAD, annealed them. VASP, in r²SCAN+rVV10 without spin, then relaxed each glass's atoms and volume at 0 K. The melts were cooled under a load, which was chosen to bring six trial glasses near their measured densities. So fast a quench leaves more disorder than a real glass has, and the composition may really crystallise or unmix.", "cell": "Number 2 of 6. One cell's values scatter about the glass's.", "atoms_in_the_cell": {"Sb": 12, "Se": 39, "Si": 22, "Te": 27}, "structure": {"method": "A learned potential's quench, last relaxed in r²SCAN+rVV10 by our DFT code.", "cubic_cell_side_angstrom": 14.925, "positions_angstrom": {"Sb": [[4.44, 9.02, 1.92], [14.32, 6.76, 1.77], [9.78, 1.15, 5.47], [0.95, 9.66, 4.18], [6.31, 10.81, 14.23], [14.59, 0.38, 12.73], [10.61, 8.94, 5.84], [8.7, 5.55, 5.27], [4.34, 1.82, 1.88], [0.45, 12.18, 10.64], [12.28, 11.14, 13.76], [9.89, 0.25, 13.36]], "Se": [[4.57, 13.36, 9.56], [12.52, 10.73, 5.87], [4.36, 7.96, 8.35], [10.62, 2.29, 11.98], [13.65, 2.95, 9.86], [1.48, 6.15, 14.88], [11.38, 6.55, 14.7], [0.08, 8.65, 8.04], [13.7, 1.97, 6.38], [2.03, 13.38, 3.26], [6.96, 3.57, 12.1], [13.68, 4.3, 13.01], [5.81, 4.34, 8.32], [10.47, 9.53, 12.51], [7.43, 0.86, 10.36], [4.81, 12.73, 13.18], [11.95, 7.16, 10.14], [4.65, 8.84, 14.21], [1.46, 2.09, 3.9], [1.58, 3.84, 7.43], [12.23, 9.72, 1.53], [8.03, 7.16, 9.19], [4.85, 6.59, 11.31], [9.74, 12.41, 0.68], [0.71, 6.2, 10.17], [9.53, 10.07, 7.92], [12.26, 10.86, 9.6], [7.53, 1.85, 6.61], [10.45, 0.1, 8.77], [14.01, 9.46, 12.6], [13.11, 5.55, 7.18], [2.26, 0.2, 6.77], [8.71, 7.7, 1.69], [8.12, 7.01, 12.98], [5.31, 5.09, 14.77], [12.21, 13.1, 3.11], [11.98, 6.81, 3.54], [8.83, 3.98, 0.5], [6.3, 10.25, 10.87]], "Si": [[0.31, 4.25, 14.69], [10.87, 11.34, 2.44], [6.3, 5.63, 12.76], [7.93, 3.99, 7.3], [12.26, 9.17, 11.19], [1.05, 2.03, 6.14], [8.48, 14.0, 9.34], [13.65, 10.48, 7.83], [10.59, 14.2, 1.9], [6.86, 3.42, 14.38], [13.84, 6.89, 8.91], [9.11, 6.21, 14.88], [5.34, 11.98, 7.89], [4.52, 11.72, 11.18], [2.69, 0.25, 4.53], [10.99, 7.7, 1.74], [7.63, 8.88, 7.69], [5.76, 9.79, 8.68], [9.51, 1.79, 10.03], [14.25, 3.67, 7.78], [5.88, 6.46, 9.25], [0.08, 4.24, 11.16]], "Te": [[13.85, 3.99, 1.82], [2.52, 10.27, 10.94], [2.43, 14.67, 1.08], [10.64, 3.6, 4.49], [7.48, 13.12, 7.16], [5.79, 11.52, 1.96], [9.8, 4.04, 9.0], [0.84, 6.73, 4.29], [6.63, 4.5, 3.63], [1.51, 14.78, 10.67], [11.72, 0.97, 0.42], [8.55, 0.02, 3.14], [9.09, 10.41, 3.91], [1.69, 9.73, 1.5], [0.06, 12.91, 13.97], [3.63, 9.41, 5.16], [6.92, 8.21, 5.43], [6.24, 1.05, 14.89], [11.46, 13.36, 11.81], [4.3, 12.06, 5.58], [0.36, 12.33, 7.72], [4.42, 4.94, 5.21], [9.0, 12.17, 11.05], [3.03, 5.74, 2.91], [2.43, 3.49, 11.66], [1.78, 2.17, 14.03], [5.14, 0.57, 4.22]]}}, "density": {"method": "The volume that VASP's r²SCAN+rVV10 gave after the learned potential's quench.", "known_error": "It was about 4% under the measured density in 32 chalcogenide glasses and films.", "g_per_cm3": 4.3}, "thermal_conductivity": {"method": "Calculated by the harmonic theory of Allen and Feldman, in r²SCAN+rVV10 without spin, by our plane-wave PAW DFT code. That relaxed the cell's atoms again at its volume, to 0.003 eV/Å, and found its force constants by perturbation theory, at 300 eV and Γ. They were interpolated to 4×4×4 wavevectors, with the long-ranged forces of the Born charges. A mode's diffusivity sums its couplings to the others by the heat flux, and we gave that sum's delta function a Gaussian's standard deviation of 0.39 meV, which is four spacings of the lower half of the modes. The modes have Bose–Einstein statistics, and the structure is frozen at every temperature. Anharmonicity, the long free paths of sound waves, any electrons' heat and a film's interfaces are left out.", "known_error": "It usually reads low, and it failed its check on changes. For about 35 chalcogenide glasses and films at room temperature, it gave a median of about 0.75 of the measured value, and 0.6 to 1.15 for eight in ten. Most bulk selenides read about 0.7, as did Ge₂Sb₂Te₅, the best-measured film, while one laboratory's films and two Te-rich glasses mostly read high. It followed the changes among bulk Ge–Ga–Se glasses, but among like tellurides it did worse than assuming none. Other temperatures are unchecked, and many such glasses soften or crystallise below 600 K.", "at_300_k_w_per_m_k": 0.12, "along_x_y_and_z_at_300_k_w_per_m_k": [0.0865, 0.134, 0.139], "by_temperature_w_per_m_k": {"100 K": 0.108, "150 K": 0.114, "200 K": 0.117, "250 K": 0.119, "300 K": 0.12, "400 K": 0.121, "500 K": 0.122, "600 K": 0.122}}, "dielectric_response": {"method": "Perturbation theory in r²SCAN+rVV10 by our DFT code, on one shifted k-point, with the ions' part from the harmonic modes at Γ. One soft mode can dominate that part in a cell.", "known_error": "These weren't checked against measurements, and defect levels in a quenched cell's gap can inflate them. In 99 chalcogenide cells the electronic constant was a median 6% above that of a method in VASP, and the static one 9%.", "electronic_dielectric_constant": 7.63, "static_dielectric_constant": 11.8, "mean_born_charges_e": {"Sb": 2.18, "Se": -1.46, "Si": 2.27, "Te": -0.7}}, "run_times": ["r²SCAN+rVV10 relaxation, perturbation theory with a field and Allen–Feldman sums in our DFT code (100 atoms): 1,021 s on 16 vCPUs (AMD EPYC)."]}